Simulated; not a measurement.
{"formula": "Rb2NaNbTe4", "space_group": "I-42m", "property": "effective masses", "method": {"name": "r²SCAN+rVV10 without spin–orbit coupling or phonons, as the bare bands' conductivity masses, averaged over each edge's carriers at 300 K", "program": "The DFT code and BoltzTraP2 26.3.1", "known_error": "In our tests against HSE06 with spin–orbit coupling, r²SCAN's mean masses were 8% off for the electrons of 12 semiconductors and 13% off for the holes of nine, which were mostly too light."}, "notes": ["A carrier's mass is the harmonic mean over directions.", "The distance to the next band is the least at one k-point, among the states within 0.1 eV of the edge.", "Spin–orbit coupling on its heavy atoms can change the masses markedly.", "Spin–orbit coupling splits a degenerate valence top, and can make the holes' density-of-states mass lighter.", "Coordinates of k are in the reciprocal axes of the conventional cell.", "The remaining notes are on the crystal's structure and ground state.", "Without spin–orbit coupling, a narrow gap in r²SCAN+rVV10 of a compound of Sb, Te, Hg or Tl can be too wide as well as too narrow.", "With spin–orbit coupling a gap in r²SCAN+rVV10 is usually too narrow, so it needn't be nearer the real one than the gap without."], "structure": {"cell": {"a": 8.818, "c": 7.726}, "sites": [["Rb", "4c", 0, 0.5, 0], ["Na", "2a", 0, 0, 0], ["Nb", "2b", 0, 0, 0.5], ["Te", "8i", 0.1702, 0.1702, 0.2985]], "relaxed_in": "r²SCAN+rVV10", "starting_structure": "a calculated one from the Alexandria database"}, "values": {"electron_mass_mₑ": 0.85, "electron_masses_by_direction_mₑ": {"in the ab plane": 0.82, "along c": 0.93}, "electron_density_of_states_mass_mₑ": 0.8, "effective_density_of_conduction_states_at_300_K_per_cm3": 1.8e+19, "conduction_bottom_at": "zone-boundary point k = (1, 0, 0)", "distance_to_the_next_conduction_band_eV": 0.04, "hole_mass_mₑ": 0.76, "hole_masses_by_direction_mₑ": {"in the ab plane": 0.59, "along c": 1.8}, "hole_density_of_states_mass_mₑ": 1.6, "effective_density_of_valence_states_at_300_K_per_cm3": 4.9e+19, "valence_top_at": "zone-boundary point k = (1, 0, 0)", "distance_to_the_next_valence_band_eV": 0.0}, "ground_state": {"method": "r²SCAN+rVV10", "program": "dft", "energy_above_hull_meV_per_atom": 35, "magnetic_order": "none"}, "notes_on_the_results": {"notes": ["Two bands meet at the valence top, to within 5 meV."]}, "run_times": {"this_property": ["r²SCAN+rVV10 single point with band energies (8 atoms, 3×3×3 k-mesh, bands at 27 k-points): 22 s on 4 vCPUs (Intel Xeon).", "r²SCAN+rVV10 single point with band energies, 5 runs (8 atoms, 3×3×3 k-mesh): from 12 s (bands at 120 k-points) to 27 s (bands at 320 k-points) on 16 vCPUs (Intel Xeon), summing to 96 s.", "BoltzTraP2, band interpolation and Boltzmann transport (8 atoms, 5 bands, 523 irreducible k-points): 9 s on 4 vCPUs (AMD EPYC).", "Together these used 28 vCPU-minutes."]}}